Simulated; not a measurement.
{"formula": "MgHgSeS", "space_group": "R3m", "property": "refractive index and optical absorption", "method": {"name": "r²SCAN+rVV10 by independent particles, moved to HSE06's gap, without excitons, local fields, phonons or spin–orbit coupling", "program": "dft", "known_error": "In our tests on 54 crystals with direct gaps over 1.2 eV, it missed the refractive index measured below the gap by 3% on average, while Abbe numbers were about a quarter too high, and absorption near the edge was often only half the measured."}, "notes": ["If p, d or f levels of Hg form a band edge, spin–orbit coupling mixes them, which can shrink the spread between polarisations.", "The onsets share the error of HSE06's gap. In our tests on 150 semiconductors to which it gave 1 to 4 eV, HSE06 missed the measured gap by 0.3 eV on average, and was up to about 1 eV too narrow in ionic ones.", "The remaining notes are on the crystal's structure and ground state.", "Without spin–orbit coupling, a narrow gap in r²SCAN+rVV10 of a compound of Sb, Te, Hg or Tl can be too wide as well as too narrow."], "caution": "Some of these results are doubtful; see the notes after them.", "values": {"refractive_index_at_long_wavelengths": 2.51, "electronic_permittivity": 6.31, "refractive_index_at_589_nm": 2.68, "refractive_index_at_589_nm_by_polarisation": {"across c": 2.66, "along c": 2.72}, "birefringence_at_long_wavelengths": 0.083, "birefringence_at_589_nm": 0.069, "abbe_number": null, "onset_of_direct_absorption_at_1_per_μm_eV": 1.26, "onset_above_band_gap_eV": 0.03, "onset_of_direct_absorption_at_10_per_μm_eV": 2.53, "direct_absorption_at_589_nm_per_μm": 6.6, "efficiency_of_an_ideal_solar_cell_0.5_μm_thick_by_direct_absorption_percent": 31.6}, "structure": {"cell": {"a": 4.172, "c": 20.421}, "sites": [["Mg", "3a", 0, 0, 0], ["Hg", "3a", 0, 0, 0.4888], ["Se", "3a", 0, 0, 0.8739], ["S", "3a", 0, 0, 0.3639]], "relaxed_in": "r²SCAN+rVV10", "starting_structure": "a calculated one from the Alexandria database"}, "ground_state": {"method": "r²SCAN+rVV10", "program": "dft", "energy_above_hull_meV_per_atom": 99, "magnetic_order": "none"}, "notes_on_the_results": {"notes": ["Every transition is moved up by 0.49 eV, which makes the least direct gap 1.24 eV, as in HSE06. That is also its band gap.", "The transition across r²SCAN+rVV10's least direct gap, at Γ, is allowed: its Kane energy 2|p|²/m is 5.35 eV, as a mean over polarisations (8.0 across c and 0.00 along c). That is summed over the 2 transitions within about 0.03 eV of the lowest.", "Some polarisation reaches 1 per μm at 1.25 eV, and at 1.87 eV all of them do, a spread of 0.62 eV. By axis, it is first reached at 1.25 eV across c and 1.87 eV along c.", "Up to 8 eV, the mean ε₂, smoothed, has peaks of 5.1 at 4.0 eV, 6.5 at 5.2 eV and 7.7 at 6.8 eV.", "Light of 589 nm lies above the direct gap, so the index there is the real part of a complex one, which we haven't tested and which can change fast with the wavelength. The mean index rises by 0.0158 from 656 to 486 nm, for an Abbe number of 106.2, which doesn't count, since the crystal absorbs at or near those wavelengths.", "Sunlight (AM1.5G) offers 38.2 mA/cm² above the band gap of 1.24 eV, of which a film 500 nm thick on a mirror, with no reflection at its front, absorbs 36.4. With only the radiative loss of a perfect absorber with that gap, a film's efficiency would be 31.6%.", "Spin–orbit coupling, which is left out, narrows the least direct gap by 0.12 eV, and may move the onsets by as much."]}, "run_times": {"this_property": ["HSE06 single point with band energies (4 atoms, 196 k-points, bands at 1 k-point): 23 s on 16 vCPUs (AMD EPYC).", "r²SCAN+rVV10 single point with independent-particle optics, 2 runs (4 atoms, 338 k-points): 18 s (1 k-point for the optics, 7 empty bands) and 7.0 min (20 empty bands) on 4 vCPUs (AMD EPYC).", "Together these used 35 vCPU-minutes."]}}